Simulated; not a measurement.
{"formula": "RbAl(SO4)2", "space_group": "P-3m1", "property": "Seebeck coefficient against doping and temperature", "of": {"carriers": "electrons"}, "method": {"name": "Boltzmann equation at a constant relaxation time, on r²SCAN's bands with spin–orbit coupling", "program": "The DFT code and BoltzTraP2 26.3.1", "known_error": "In our only tests with gaps over 1 eV in r²SCAN, on three oxides and TiCoSb, whose gaps reach 2.2 eV, it fell short of all 14 measured coefficients, typically by a third."}, "notes": ["BoltzTraP2 interpolated the bands from 170 k-points that symmetry leaves distinct, and misses further points near the edges by about 1 meV.", "Each mass is that of one parabolic band with as many electrons and the same conductivity or Seebeck coefficient.", "The values without an axis are for grains of all orientations side by side.", "While one sign of carrier conducts, the coefficient depends on how the relaxation time changes with energy, and not on its length. The second set of values has scattering in proportion to the density of states, which in doped crystals missed measurements by more, nearly always falling short, and sometimes had the wrong sign.", "The highest power factor is sought among the dopings of 10¹⁷ to 10²¹ per cm³ that give the coefficient the carriers' own sign, and leave the Fermi level within 0.5 eV of the gap.", "Doping only moves the Fermi level in the static crystal's bands, which is crude at 10²¹ per cm³. Phonon drag and polarons are left out, and whether the crystal can be so doped or so heated isn't calculated.", "The remaining notes are on the crystal's structure and ground state.", "The gap in r²SCAN is typically 20 to 30% too narrow, by our tests."], "caution": "Some of these results are doubtful; see the notes after them.", "structure": {"cell": {"a": 4.993, "c": 7.994}, "sites": [["Rb", "1a", 0, 0, 0], ["Al", "1b", 0, 0, 0.5], ["S", "2d", "1/3", "2/3", 0.297], ["O", "2d", "1/3", "2/3", 0.1159], ["O", "6i", 0.1727, 0.8273, 0.359]], "relaxed_in": "r²SCAN", "starting_structure": "a calculated one from the Materials Cloud three-dimensional crystals database, as copied in the data set Massive Atomic Diversity"}, "values": {"net_doping_per_cm3": [1e+18, 1e+19, 1e+20, 1e+21], "seebeck_coefficient_microvolt_per_K": {"300 K": [-410, -219, -72, null], "600 K": [-500, -304, -129, null], "900 K": [-554, -356, -171, null]}, "seebeck_coefficient_with_scattering_by_density_of_states_microvolt_per_K": {"300 K": [-361, -176, -48, null], "600 K": [-452, -258, -93, null], "900 K": [-505, -309, -130, null]}, "seebeck_coefficient_by_axis_microvolt_per_K": {"a": {"300 K": [-410, -219, -72, null], "600 K": [-500, -304, -129, null], "900 K": [-553, -356, -171, null]}, "c": {"300 K": [-410, -219, -72, null], "600 K": [-500, -305, -129, null], "900 K": [-554, -357, -171, null]}}, "conductivity_over_relaxation_time_1e18_per_ohm_m_s": {"300 K": [0.053, 0.53, 5.1, null], "600 K": [0.052, 0.52, 5.1, null], "900 K": [0.051, 0.51, 5.0, null]}, "conductivity_over_relaxation_time_by_axis_1e18_per_ohm_m_s": {"a": {"300 K": [0.054, 0.54, 5.2, null], "600 K": [0.053, 0.53, 5.2, null], "900 K": [0.052, 0.52, 5.1, null]}, "c": {"300 K": [0.051, 0.51, 4.9, null], "600 K": [0.05, 0.5, 4.9, null], "900 K": [0.049, 0.49, 4.8, null]}}, "fermi_level_above_the_conduction_band_bottom_eV": {"300 K": [-0.06, 0.01, 0.14, null], "600 K": [-0.17, -0.05, 0.13, null], "900 K": [-0.31, -0.12, 0.1, null]}, "conductivity_mass_in_electron_masses": {"300 K": [0.53, 0.53, 0.55, null], "600 K": [0.54, 0.54, 0.56, null], "900 K": [0.55, 0.55, 0.57, null]}, "seebeck_mass_in_electron_masses": {"300 K": [0.52, 0.52, 0.53, null], "600 K": [0.53, 0.53, 0.53, null], "900 K": [0.53, 0.53, 0.54, null]}, "highest_power_factor_over_relaxation_time_1e10_W_per_m_K2_s": {"300 K": 3.0, "600 K": 8.4, "900 K": 15}, "doping_at_that_power_factor_per_cm3": {"300 K": 3e+19, "600 K": 1e+20, "900 K": 2e+20}, "seebeck_coefficient_at_that_power_factor_microvolt_per_K": {"300 K": -130, "600 K": -131, "900 K": -134}, "gap_of_these_bands_eV": 6.48}, "ground_state": {"method": "r²SCAN", "program": "dft", "energy_above_hull_meV_per_atom": 35, "magnetic_order": "none"}, "notes_on_the_results": {"notes": ["The bands have a gap of 6.48 eV, against a gap of 6.49 eV without spin–orbit coupling.", "Within 0.3 eV of their bottom, the conduction bands have minima at Γ (one valley).", "A null Seebeck coefficient at one doping is where the Fermi level would lie over 0.5 eV beyond the gap, which wasn't calculated.", "The remaining notes are on the crystal's structure and ground state.", "The crystal lies 35 meV per atom above another structure of this formula, one from OQMD in space group P-3."]}, "run_times": {"this_property": ["r²SCAN+SOC single point with band energies, 3 runs (12 atoms, 75 k-points): from 5 s (bands at 38 k-points) to 41 s (bands at 152 k-points) on 16 vCPUs, summing to 56 s.", "BoltzTraP2, band interpolation and Boltzmann transport (12 atoms, 8 bands, 170 irreducible k-points): 5 s on 4 vCPUs (AMD EPYC).", "BoltzTraP2, band interpolation and search for valleys (12 atoms, 8 bands, 170 irreducible k-points): 2 s on 4 vCPUs (AMD EPYC).", "Together these used 15 vCPU-minutes."]}}